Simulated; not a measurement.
{"formula": "SrCa2MgPd", "space_group": "P4/mmm", "property": "Bader charges", "method": {"name": "r²SCAN, with Bader's analysis of the density", "program": "our DFT code", "known_error": "In our tests on over 100 crystals, our DFT code's and VASP's mean charges of an element differed by 0.01 e in the median, and by about 0.3 e at most, in perchlorates, where our DFT code's match a calculation with all the electrons."}, "notes": ["A Bader charge is not an oxidation state: in a salt it's usually smaller, and in an alloy it also counts how the atoms share the space.", "Our own script averages the atoms' charges, and gives any maximum of the density on a bond between two like atoms of a non-metal or metalloid to those atoms.", "Electrons between the atoms, as in an electride, count as an atom's unless the density has a maximum there.", "The remaining notes are on the crystal's structure and ground state.", "r²SCAN can give a metal moments that are too large, or that the real one lacks, and can choose the wrong order."], "caution": "Some of these results are doubtful; see the notes after them.", "structure": {"cell": {"a": 5.593, "c": 5.386}, "sites": [["Sr", "1a", 0, 0, 0], ["Ca", "2e", 0, 0.5, 0.5], ["Mg", "1c", 0.5, 0.5, 0], ["Pd", "1d", 0.5, 0.5, 0.5]], "relaxed_in": "r²SCAN", "starting_structure": "a calculated one from the Alexandria database"}, "values": {"mean_charges_e": {"Sr": null, "Ca": null, "Mg": 0.76, "Pd": -3.62}, "mean_basin_volumes_Å3": {"Sr": 32.9, "Ca": 20.1, "Mg": 21.9, "Pd": 67.4}, "electrons_outside_the_atoms_per_formula_unit": null}, "ground_state": {"method": "r²SCAN", "program": "our DFT code", "energy_above_hull_meV_per_atom": 86, "magnetic_order": "ferromagnetic"}, "notes_on_the_results": {"notes": ["The density has maxima away from the nuclei, whose 0.32 electrons per formula unit belong to no atom.", "Some are so faint that a small change of the density could remove them. Sr has +0.90 e with them and about +0.79 without and Ca has +1.14 e with them and about +1.03 without, so these charges are not settled.", "The basins leave out 4% of the cell, where the density is under 0.001 electrons per bohr³ or belongs to no atom."]}, "run_times": {"this_property": ["Our DFT code, r²SCAN single point with Bader charges (5 atoms, 588 k-points, spin-polarised): 2.1 min on 4 vCPUs (Intel Xeon)."]}}